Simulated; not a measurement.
{"formula": "Mg2AlSbO6", "space_group": "R3", "property": "band gap under pressure", "method": {"name": "r²SCAN, from cells of slightly less and more volume with the shape and atoms relaxed, at 0 K", "program": "dft", "known_error": "In our tests of r²SCAN on nine mostly stiff crystals without moments, the gap's dE/d ln V was on average 1.0 eV from the measured one and its dE/dP 7 meV per GPa, though a soft crystal's error per GPa can be many times that."}, "notes": ["The slopes leave out spin–orbit coupling, which can change them.", "The remaining notes are on the crystal's structure and ground state.", "The gap in r²SCAN is typically 20 to 30% too narrow, by our tests."], "structure": {"cell": {"a": 5.072, "c": 13.479}, "sites": [["Mg", "3a", 0, 0, 0], ["Mg", "3a", 0, 0, 0.4996], ["Al", "3a", 0, 0, 0.2111], ["Sb", "3a", 0, 0, 0.7088], ["O", "9b", 0.0453, 0.6994, 0.2784], ["O", "9b", 0.0508, 0.3579, 0.7806]], "relaxed_in": "r²SCAN", "starting_structure": "a calculated one from the Alexandria database"}, "values": {"gap_slope_with_pressure_meV_per_GPa": 48.9, "gap_slope_with_log_volume_eV": -9.48, "least_direct_gap_slope_with_log_volume_eV": -9.64, "hydrostatic_bulk_modulus_GPa": 194}, "ground_state": {"method": "r²SCAN", "program": "dft", "energy_above_hull_meV_per_atom": 33, "band_gap_eV": 4.15, "band_gap_with_spin_orbit_eV": 4.16, "magnetic_order": "none"}, "notes_on_the_results": {"notes": ["With 2% less and more volume (steps of 0.02 in ln V), and the shape and atoms relaxed, the pressure changes by +4.04 and −3.71 GPa, which is a bulk modulus of 194 GPa. Each 1% of volume changes a by 0.32% and c by 0.37%.", "The r²SCAN gap changes by +191 meV when squeezed and by −188 meV when stretched, so dE/d ln V is −9.48 eV and dE/dP is 48.9 meV per GPa.", "The least direct gap changes by +194 meV when squeezed and by −191 meV when stretched, so its dE/d ln V is −9.64 eV and its dE/dP is 49.8 meV per GPa."]}, "run_times": {"this_property": ["r²SCAN relaxation in a fixed cell, 5 runs (10 atoms, 432 k-points): from 7 s (2 steps) to 34 s (4 steps) on 16 vCPUs (AMD EPYC), summing to 76 s.", "r²SCAN single point with band energies, 3 runs (10 atoms, 98 k-points, bands at 42 k-points): 8 to 9 s each on 4 vCPUs (AMD EPYC), summing to 26 s.", "Together these used 22 vCPU-minutes."]}}